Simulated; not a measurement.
{"formula": "TiTa3C4", "space_group": "Pm-3m", "property": "vacancy", "of": {"defect": "Ta vacancy", "charge": 0}, "method": {"name": "r²SCAN supercell, relaxed in a fixed cell", "program": "dft", "known_error": "In 25 pure metals the vacancy's energy was 0.3 eV from the measured one on average and up to 1.1 eV off; no alloy or metallic compound was checked, and of magnetic compounds only two oxides, whose O vacancies were 0.3 and 0.9 eV too high."}, "notes": ["It is in a supercell of 72 atoms that repeats every 9.9 Å.", "In the compound the chemical potential of Ta is at most its element's, and wherever it is lower, the vacancy costs less by as much.", "The values leave out spin–orbit coupling."], "values": {"formation_energy_with_its_atom_put_in_its_element_eV": 4.67, "the_same_with_no_atom_moved_eV": 5.64, "element_as": "bcc Ta (space group Im-3m)", "change_of_net_moment_muB": 0.0}, "structure": {"cell": {"a": 4.433}, "sites": [["Ti", "1a", 0, 0, 0], ["Ta", "3c", 0, 0.5, 0.5], ["C", "1b", 0.5, 0.5, 0.5], ["C", "3d", 0.5, 0, 0]], "relaxed_in": "r²SCAN", "starting_structure": "a calculated one from the Alexandria database"}, "ground_state": {"method": "r²SCAN", "program": "dft", "energy_above_hull_meV_per_atom": 1, "magnetic_order": "none"}, "notes_on_the_results": {"notes": ["Relaxing moves the nearest atoms: 6 C by 0.05 Å outwards on average.", "A learned potential (PET-OMat) gave DFT its first guess, and found no other low minimum by pushing the atoms around this vacancy. Two further starting structures for DFT had two opposite C inside the vacancy as a dimer, which published calculations find lowest in rock-salt carbides of Ti, Zr, Hf and V, though not of Nb or Ta (Smirnova et al., arXiv:2310.04841). Those gave no lower form. Also relaxed: the same site from a starting structure with a dimer, 3.85 eV higher (its largest move is C's 2.34 Å and its shortest new contact is C–C at 1.50 Å); the same site from a starting structure with a dimer, 4.06 eV higher (its largest move is C's 2.34 Å and its shortest new contact is C–C at 1.48 Å). That comparison is only on the relaxation's coarser k-points."]}, "run_times": {"this_property": ["The learned potential PET-OMat, relaxations of a supercell with a vacancy (71 atoms, 1 defect position): 22 s on 16 vCPUs (Intel Xeon).", "r²SCAN relaxation in a fixed cell, 4 runs (3×3×3 k-mesh): from 48 s to 58 s (both of those: 71 atoms, 6 steps) on 16 vCPUs (AMD EPYC), summing to 3.5 min.", "r²SCAN single point, 8 runs (71 atoms): from 34 s (3×3×3 k-mesh) to 2.9 min (162 k-points) on 16 vCPUs (AMD EPYC), summing to 10 min.", "r²SCAN single point, 2 runs (8 atoms): 4 s (1,458 k-points) and 10 s (243 k-points) on 4 vCPUs (AMD EPYC).", "Together these used 3.7 vCPU-hours.", "Its runs, timed or not, include those on the perfect crystal, but not any shared ones behind its element's energy."]}}